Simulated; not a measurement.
{"formula": "CsAgO", "space_group": "I4/mmm", "property": "point defect", "of": {"defect": "Cl on O's site"}, "method": {"name": "DD-RSH-CAM supercell at one k-point, with the atoms held where r²SCAN+rVV10 left them after a search in PBEsol, and corrected for its size", "program": "VASP 6.6.1, with our DFT code for the band gap and the permittivities, and pydefect 0.10.1 for the correction", "known_error": "Seventeen donors' levels were 0.19 eV from measured ones on average, but the six deeper than 0.1 eV were 0.4 off and the worst 1.7."}, "notes": ["Charges from +1 to −1 were calculated, in a supercell of 48 atoms whose images lie 11.8 Å apart. There, at one mean-value k-point, away from Γ, VASP relaxed eight defect structures with PBEsol, and then, with r²SCAN+rVV10, the best at each charge that the defect held. A relaxation stops, often at its first step in the second functional, once it is predicted to gain under 4 meV more in the first or 8 meV in the second, and that gain is counted. One that runs out of steps may have up to 50 meV left. The size correction (after Kumagai and Oba) uses a static permittivity of 6.4 to 7.0 by axis.", "Only the nearest neighbours are listed, so longer bonds may be left out.", "In our tests on nine oxides of Zn, Cd or main-group metals, DD-RSH-CAM's gap was always wider than the measured one, by 0.7 eV on average. So this gap may be too wide, and levels may lie nearer one edge or both than is given.", "The remaining notes are on the crystal's structure and ground state.", "A measured crystal that otherwise matches it is reported with a distortion to a lower symmetry, which the calculated one lacks.", "r²SCAN+rVV10 puts Cu's and Ag's filled d levels too high, so such a compound's gap is typically 0.8 to 1.5 eV too narrow, and can close."], "caution": "Some of these results are doubtful; see the notes after them.", "structure": {"cell": {"a": 10.131, "c": 6.129}, "sites": [["Cs", "8i", 0.3036, 0, 0], ["Ag", "8h", 0.3572, 0.3572, 0], ["O", "8j", 0.2144, 0.5, 0]], "relaxed_in": "r²SCAN+rVV10", "starting_structure": "a measured one from the Crystallography Open Database"}, "values": {"host_band_gap_eV": 4.31, "stable_charges": null, "transition_levels": [{"charges": "+1/-1", "above_valence_band_eV": null, "below_conduction_band_eV": null}]}, "ground_state": {"method": "r²SCAN+rVV10", "program": "our DFT code", "energy_above_hull_meV_per_atom": 0, "magnetic_order": "none"}, "notes_on_the_results": {"notes": ["VASP then ran DD-RSH-CAM on two of the defect's structures and on the perfect cell, with the atoms held. Those are the states that were stable in r²SCAN or might become so, and the hybrid hasn't tested any other charge. The valence-band top is the perfect cell's highest level, moved by r²SCAN's step from its k-point to the true top, and the gap of 4.3 eV is DD-RSH-CAM's by our DFT code. DD-RSH-CAM's share of exact exchange falls from 100% at short range to 27% at long range, which is the inverse of the crystal's electronic permittivity, and is half way between at 0.4 Å.", "As the Fermi level rises through the gap, the defect's charge seems to go from +1 to −1. (+1/−1) isn't settled: at a charge of 0, the search for a trapped electron found only one that has at most a quarter of its orbital on any one atom, and whose depth this method can't give. Such a carrier can still be a small polaron that one atom shares with its neighbours. By r²SCAN or r²SCAN+rVV10, with the self-interaction taken out, most that we examined had over two thirds of their orbital on seven atoms. Whatever that state's energy, the charges +1 and −1 cross 3.50 eV above the valence-band top and 0.81 eV below the conduction-band bottom, so the donor level is at least that deep. The charge of −1 may not be stable at all, since the state at a charge of 0 may lie lower.", "Counting from the valence-band top, the study from r²SCAN+rVV10's energies, in HSE06's gap of 2.7 eV, has (+1/−1) unsettled at 2.25 eV. Not all of that study's levels are settled.", "At a charge of +1, it has 2 Ag at 2.36 Å and 4 Cs at 3.21 to 3.28 Å, where O had 2 Ag at 2.05 Å and 4 Cs at 2.95 to 3.07 Å. At a charge of −1, it has 4 Cs at 3.02 to 3.28 Å and 2 Ag at 3.05 Å, where O had 2 Ag at 2.05 Å and 4 Cs at 2.95 to 3.07 Å, and lies 0.8 Å off the site.", "The remaining notes are on the crystal's structure and ground state.", "The crystal's relaxation began in space group I4/m with 12 atoms in the primitive cell, and ended within 0.03 Å of the higher symmetry of space group I4/mmm.", "Learned potentials relaxed some other structures of this formula and put them higher, and DFT didn't calculate them, so one may still be lower."]}, "run_times": {"this_property": ["Our DFT code, r²SCAN DFPT permittivity and Born charges with their ground state (12 atoms, 45 k-points, further k-points of its own for the field's response): 19 s on 16 vCPUs (AMD EPYC).", "Our DFT code, RPA@r²SCAN dielectric matrix at one q-point with its ground state (12 atoms, 3 k-points, 1,312 empty bands, 150 eV screening cutoff): 53 s on 16 vCPUs (Intel Xeon).", "Our DFT code, DD-RSH-CAM single point (12 atoms, 45 k-points): 35 s on 16 vCPUs (AMD EPYC).", "Our DFT code, r²SCAN single point, 2 runs (12 atoms): 8 s (32 k-points) and 17 s (160 k-points) on 4 vCPUs (AMD EPYC).", "Our DFT code, r²SCAN single point with band energies, 2 runs (12 atoms, 32 k-points): 7 s (bands at 3 k-points) and 16 s (bands at 34 k-points) on 4 vCPUs (AMD EPYC).", "Our DFT code, HSE06 single point (12 atoms, 45 k-points): 41 s on 16 vCPUs (AMD EPYC).", "Our DFT code, r²SCAN single point with band energies (12 atoms, 81 k-points, bands at 4 k-points): 13 s on 4 vCPUs (AMD EPYC).", "Our DFT code, r²SCAN DFPT Γ-point phonons, permittivity and Born charges with their ground state (12 atoms, 45 k-points, further k-points of its own for the field's response): 34 s on 16 vCPUs (AMD EPYC).", "pydefect, finite-size charge corrections, 12 runs: 2 to 3 s each on 4 vCPUs, summing to 25 s.", "Its runs, timed or not, include those on the perfect crystal, and the semilocal search for the defect's structures."]}}